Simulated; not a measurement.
{"formula": "YPtSb", "space_group": "F-43m", "property": "point defect", "of": {"defect": "Sb vacancy"}, "method": {"name": "r²SCAN supercell at one k-point, searched from several starting structures in PBEsol, corrected for its size, and set against HSE06's band edges", "program": "VASP 6.6.1, with our DFT code for the band edges and the permittivity, and pydefect 0.10.1 for the correction", "known_error": "This sort of defect wasn't checked systematically, but donors' levels deeper than 0.1 eV were 0.4 eV from measured ones on average, and anion vacancies' 0.6 eV; formation energies were 0.5 eV off for Schottky and Frenkel pairs, nearly all in halides, and a like calculation of neutral oxygen vacancies was 0.8 eV off."}, "notes": ["This method has missed carriers that trap themselves on low-spin Co in its oxides, so it may miss one on Pt here, and a level near a band edge may in truth be deeper.", "The remaining notes are on the crystal's structure and ground state.", "The ground state's two gaps alone don't show whether spin–orbit coupling has inverted the bands.", "With spin–orbit coupling a gap in r²SCAN is usually too narrow, unless the bands are inverted, so it needn't be nearer the real one than the gap without."], "caution": "Some of these results are doubtful; see the notes after them.", "structure": {"cell": {"a": 6.585}, "sites": [["Y", "4a", 0, 0, 0], ["Pt", "4c", 0.25, 0.25, 0.25], ["Sb", "4b", 0.5, 0.5, 0.5]], "relaxed_in": "r²SCAN", "starting_structure": "a measured one from the Crystallography Open Database"}, "values": {"host_band_gap_eV": 0.79, "stable_charges": [1, 0, -1], "further_charges_may_be_stable": true, "transition_levels": [{"charges": "+1/0", "above_valence_band_eV": 0.12, "below_conduction_band_eV": 0.67}, {"charges": "0/-1", "above_valence_band_eV": 0.59, "below_conduction_band_eV": 0.2}], "formation_energy_with_fermi_level_at_valence_band_top_eV": {"+2": 3.46, "+1": 2.76, "0": 2.88, "-1": 3.48}, "formation_energy_with_fermi_level_in_mid_gap_eV": 2.88, "growth_for_these_energies": {"favours_the_defect": "most", "chemical_potentials_from_elements_at_0_K_eV": {"Sb": -1.37}, "in_equilibrium_with": ["solid YPt from the Materials Project"]}, "opposite_growth": {"chemical_potentials_from_elements_at_0_K_eV": {"Sb": -0.16}, "in_equilibrium_with": ["solid YSb from the Materials Project", "solid PtSb₂ from the Materials Project"], "adds_to_formation_energy_eV": 1.21}, "unpaired_electrons": {"+1": 0, "0": 1, "-1": 2}}, "ground_state": {"method": "r²SCAN", "program": "our DFT code", "energy_above_hull_meV_per_atom": 0, "magnetic_order": "none"}, "notes_on_the_results": {"notes": ["Charges from +3 to −3 were calculated, in a supercell of 48 atoms whose images lie 11.4 Å apart. There, at one mean-value k-point, away from Γ, VASP relaxed 19 defect structures with PBEsol, and then, with r²SCAN, the best at each charge that the defect held. A relaxation stops, often at its first step in the second functional, once it is predicted to gain under 4 meV more in the first or 8 meV in the second, and that gain is counted. One that runs out of steps may have up to 50 meV left. The size correction (after Kumagai and Oba) uses a static permittivity of 19.3. Across a direct gap of only 0.46 eV that permittivity may be too large, and so the correction too small.", "Aligned by the mean electrostatic potential, HSE06's valence-band top lies 0.14 eV below r²SCAN's, and its conduction-band bottom 0.21 eV above r²SCAN's, whose gap is 0.44 eV with the supercell's settings. These values leave out spin–orbit coupling, which narrows the ground state's gap by 0.21 eV. Unless it is said below, a deep level stays put while those edges move, so its depth changes by that edge's shift.", "At a charge of −1 the electron has a wide orbital made of the band's own states, so that electron's energy is counted from the conduction-band bottom, and moves with it from r²SCAN to HSE06.", "At a charge of +1, its 4 nearest Pt (at first 2.85 Å away) move about 0.2 Å outwards, and its 6 nearest Y (at first 3.29 Å away) move about 0.05 Å inwards. At a charge of 0, with one unpaired electron, its 4 nearest Pt (at first 2.85 Å away) move about 0.2 Å outwards, and its 6 nearest Y (at first 3.29 Å away) move about 0.05 Å inwards. At a charge of −1, with two unpaired electrons and 61% of the atoms' spin on six Y and two Pt, its 4 nearest Pt (at first 2.85 Å away) move about 0.2 Å outwards, and its 6 nearest Y (at first 3.29 Å away) move about 0.1 Å inwards.", "The following capture's numbers are only for information, and aren't settled, since a carrier has a wide orbital, which so small a cell confines. At a charge of −1 the defect can capture a hole from the valence-band top, which frees 0.59 eV. The atoms then move, by 1.5 amu^½ Å in mass-weighted distance, and give 0.05 eV to phonons, so the emission peaks at 0.54 eV. They relax too little within the cell for the phonons' energy to be told from noise, but by a classical estimate the band is 0.12 eV wide at half its height at 300 K. As it came, that energy is 18 meV, for a Huang–Rhys factor of 3.0, which is only for information. The two states' parabolas cross 1.3 eV up, which is the classical barrier to capture without light. Any error in HSE06's gap passes into these energies.", "These further numbers aren't settled. A state at a charge of −2 isn't counted, since a carrier is too loosely held for this method to be trusted on its energy. If it is counted, then by r²SCAN's own states, at +3, +2, +1, 0, −1, −2 and −3, (−1/−2) lies 0.02 eV below the conduction-band bottom. A carrier in a wide orbital is counted from its band edge there, and moves with it from r²SCAN to HSE06. The energy of so spread an electron depends on the cell. At its one k-point, the perfect crystal's lowest empty level lies 0.26 eV above the conduction-band bottom.", "With the Fermi level at the valence-band top, the formation energy is 4.48 eV at a charge of +3 and 5.30 eV at −3. By these runs those charges are never stable, and in a larger cell the defect may not keep them.", "At a charge of +2, where it isn't stable, the last carriers may be the band's own, which only so small a cell holds near the defect. The level (+1/0) lies inside r²SCAN's own valence band, and would leave the gap if it moved with that edge to HSE06's. Each charge's spin was chosen in PBEsol, at a k-point that splits degenerate levels, so a higher one may be the true one.", "The remaining notes are on the crystal's structure and ground state.", "Without spin–orbit coupling, a narrow gap in r²SCAN of a compound of Sb, Te, Hg or Tl can be too wide as well as too narrow."]}, "run_times": {"this_property": ["Our DFT code, r²SCAN single point (3 atoms, 5×5×5 k-mesh): 6 s on 4 vCPUs (AMD EPYC).", "Our DFT code, HSE06 single point (3 atoms, 6×6×6 k-mesh): 9 s on 16 vCPUs (AMD EPYC).", "Our DFT code, r²SCAN single point with band energies (3 atoms, 7×7×7 k-mesh, bands at 4 k-points): 5 s on 4 vCPUs (AMD EPYC).", "Our DFT code, r²SCAN DFPT Γ-point phonons, permittivity and Born charges with their ground state (3 atoms, 8×8×8 k-mesh, further k-points of its own for the field's response): 38 s on 4 vCPUs (AMD EPYC).", "pydefect, finite-size charge corrections, 23 runs: 2 to 3 s each on 4 vCPUs, summing to 55 s.", "Its runs, timed or not, include those on the perfect crystal, and any on an element, but not those behind its hull of competing phases."]}}